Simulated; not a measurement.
{"formula": "Rh6AuIn5", "space_group": "Cmmm", "property": "relaxed structure and formation energy", "method": {"name": "r²SCAN", "program": "dft", "known_error": "On alloys and other crystals with few anions or none in our tests, it missed measured formation enthalpies by 0.05 eV per atom and volumes by 1.5% on average. Its competing phases and elements may have used any of our builds. Put on one zero, their energies agreed within 0.13 meV per atom in nine of ten, but about one magnetic run in fifty ended in another state."}, "notes": ["A learned potential took the relaxation's first steps, and DFT finished it. No distortion of lower symmetry was looked for, except any that an order of spins or orbitals brings, so the crystal may be unstable against one.", "The values with spin–orbit coupling rest on a further run, with no atom moved. All the others leave it out.", "The hull is built from a list of measured and predicted phases of these elements, in the same method. Most of those were relaxed by a learned potential and then loosely by DFT, which in a few left the potential's cell as it was.", "In our tests the cohesive energies of 22 transition metals missed by 0.4 eV per atom on average, and a compound carries its elements' errors in proportion.", "The states at the Fermi level are averaged over about 0.1 eV.", "A label such as Rh1 counts that element's sites, in the structure's order.", "The formation energy is relative to fcc Rh, fcc Au and tetragonal In.", "Our list of phases has no other structure of this formula, so none was compared."], "structure": {"cell": {"a": 4.513, "b": 13.546, "c": 6.394}, "sites": [["Rh", "4k", 0, 0, 0.2581], ["Rh", "8n", 0, 0.3304, 0.2498], ["Au", "2b", 0.5, 0, 0], ["In", "2c", 0.5, 0, 0.5], ["In", "4i", 0, 0.1613, 0], ["In", "4j", 0, 0.1669, 0.5]], "relaxed_in": "r²SCAN", "before_relaxation": {"source": "a calculated one from the Alexandria database", "space_group": "Cmmm", "cell": {"a": 4.559, "b": 13.679, "c": 6.46}, "sites": [["Rh", "4k", 0, 0, 0.2587], ["Rh", "8n", 0, 0.3301, 0.2497], ["Au", "2b", 0.5, 0, 0], ["In", "2c", 0.5, 0, 0.5], ["In", "4i", 0, 0.1611, 0], ["In", "4j", 0, 0.1668, 0.5]]}}, "values": {"formation_energy_eV_per_atom": -0.441, "energy_above_hull_meV_per_atom": 0, "cohesive_energy_eV_per_atom": 4.45, "band_gap_eV": 0.0, "states_at_fermi_level_per_eV_per_atom": 0.19, "unenhanced_sommerfeld_coefficient_mJ_per_K2_per_mol_of_atoms": 0.45, "density_g_per_cm3": 11.8, "volume_Å3_per_atom": 16.29, "magnetic_order": "none", "formation_energy_with_spin_orbit_eV_per_atom": -0.444, "band_gap_with_spin_orbit_eV": 0.0, "states_at_fermi_level_with_spin_orbit_per_eV_per_atom": 0.2, "dimensions_of_bonding": 3, "is_polar": false, "nearest_neighbours_Å": {"Rh–In": 2.73, "Rh–Au": 2.8}, "neighbours": {"Rh1": "6 In at 2.74 Å, 2 Au at 2.80 Å and 6 Rh (1 at 3.09, 4 at 3.22 and 1 at 3.30 Å)", "Rh2": "7 In at 2.73 to 2.80 Å, 1 Au at 2.80 Å and 6 Rh at 3.14 to 3.22 Å", "Au": "8 Rh at 2.80 Å and 6 In (4 at 3.14 and 2 at 3.20 Å)", "In1": "8 Rh (4 at 2.74 and 4 at 2.80 Å), 4 In at 3.19 Å and 2 Au at 3.20 Å", "In2": "8 Rh (2 at 2.74, 4 at 2.77 and 2 at 2.79 Å), 2 Au at 3.14 Å and 2 In at 3.20 Å", "In3": "8 Rh (2 at 2.73, 2 at 2.74 and 4 at 2.77 Å) and 6 In (4 at 3.19 and 2 at 3.20 Å)"}, "lowest_mixture_of_other_formulas": [{"formula": "RhIn", "space_group": "Pm-3m", "share_of_atoms": 0.833, "formation_energy_eV_per_atom": -0.515, "structure_is_from": "the Materials Project"}, {"formula": "Au", "share_of_atoms": 0.083}, {"formula": "Rh", "share_of_atoms": 0.083}], "energy_above_that_mixture_meV_per_atom": -12}, "notes_on_the_results": {"notes": ["The relaxed crystal is itself among the listed phases, one from Alexandria.", "No lower state came from starting with parallel spins."]}, "run_times": {"relaxation_and_ground_state": ["The learned potential PET-MAD, first guess at the structure, which DFT may not use (12 atoms): 12 s on 4 vCPUs (Intel Xeon).", "r²SCAN single point, 4 runs (12 atoms): from 11 s (48 k-points, spin-polarised) to 17 s (160 k-points, spin-polarised, light settings) on 4 vCPUs, summing to 52 s.", "r²SCAN single point (12 atoms, 480 k-points): 10 s on 16 vCPUs (AMD EPYC).", "r²SCAN relaxation (12 atoms, 192 k-points, 5 steps): 19 s on 4 vCPUs (AMD EPYC 9R45).", "r²SCAN single point with band energies (12 atoms, 216 k-points, bands at 214 k-points): 35 s on 4 vCPUs (AMD EPYC 9R14).", "r²SCAN single point with density of states (12 atoms, 135 k-points, 1,080-point k-mesh for the density of states): 23 s on 4 vCPUs (Intel Xeon 6975P-C).", "r²SCAN+SOC single point with density of states (12 atoms, 135 k-points, 1,080-point k-mesh for the density of states): 40 s on 16 vCPUs (AMD EPYC).", "Together these used 23 vCPU-minutes."]}}